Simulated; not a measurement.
{"formula": "Eu2(CN2)Cl2", "space_group": "C2/m", "property": "relaxed structure and formation energy", "method": {"name": "r²SCAN", "program": "dft", "known_error": "On compounds other than oxides and halides in our tests, it missed measured formation enthalpies by 0.06 eV per atom and volumes by 1.6% on average. Its competing phases and elements may have used any of our builds. Put on one zero, their energies agreed within 0.13 meV per atom in nine of ten, but about one magnetic run in fifty ended in another state."}, "notes": ["A learned potential took the relaxation's first steps, and DFT finished it. No distortion of lower symmetry was looked for, except any that an order of spins or orbitals brings, so the crystal may be unstable against one.", "The hull is built from a list of measured and predicted phases of these elements, in the same method. Most of those were relaxed by a learned potential and then loosely by DFT, which in a few left the potential's cell as it was.", "Our list of phases has no other structure of this formula, so none was compared.", "r²SCAN can make the volume of a compound of divalent Eu 5% too small.", "r²SCAN can choose the wrong magnetic order, or give one to a crystal that really has none."], "values": {"formation_energy_eV_per_atom": -1.756, "energy_above_hull_meV_per_atom": 0, "cohesive_energy_eV_per_atom": 5.21, "band_gap_eV": 1.14, "gap_is_direct": true, "least_direct_gap_eV": 1.14, "density_g_per_cm3": 4.8, "volume_Å3_per_atom": 20.5, "magnetic_order": "ferromagnetic", "kind_of_order_is_decided_in_this_method": true, "net_moment_μB_per_formula_unit": 14.0, "dimensions_of_bonding": 3, "is_polar": false, "nearest_neighbours_Å": {"C–N": 1.23, "Eu–N": 2.58, "Eu–Cl": 2.98}, "neighbours": {"Eu": "3 N (2 at 2.58 and 1 at 2.61 Å) and 4 Cl (1 at 2.98 and 3 at 2.99 Å)", "C": "2 N at 1.23 Å (180° apart)", "N": "1 C at 1.23 Å and 3 Eu (2 at 2.58 and 1 at 2.61 Å)", "Cl": "4 Eu (1 at 2.98 and 3 at 2.99 Å)"}, "shortest_distances_of_other_pairs_Å": {"Eu–C": 3.27, "Eu–Eu": 3.98}, "lowest_mixture_of_other_formulas": [{"formula": "EuCN2", "space_group": "R-3m", "share_of_atoms": 0.571, "formation_energy_eV_per_atom": -0.935, "structure_is_by_analogy": true}, {"formula": "EuCl2", "space_group": "P4/n", "share_of_atoms": 0.429, "formation_energy_eV_per_atom": -2.755, "structure_is_by_analogy": true}], "energy_above_that_mixture_meV_per_atom": -42}, "measured": ["Measured at an unlisted temperature: a = 9.620 Å, b = 4.230 Å, c = 7.222 Å and β = 98.00° (Liao and Dronskowski, Zeitschrift für anorganische und allgemeine Chemie 631, 496, 2005; COD 1534562). The relaxed volume is 1.4% smaller. In the measured cell, the relaxed fractional coordinates put every atom within 0.01 Å of its measured place.", "Measured: volume 20.79 Å³/atom (diffraction)."], "structure": {"cell": {"a": 9.626, "b": 4.192, "c": 7.188, "beta": 98.31}, "sites": [["Eu", "4i", 0.3185, 0, 0.23], ["C", "2a", 0, 0, 0], ["N", "4i", 0.1158, 0, 0.9466], ["Cl", "4i", 0.3714, 0, 0.6501]], "relaxed_in": "r²SCAN", "before_relaxation": {"source": "a measured one from the Crystallography Open Database", "space_group": "C2/m", "cell": {"a": 9.62, "b": 4.23, "c": 7.222, "beta": 98}, "sites": [["Eu", "4i", 0.3185, 0, 0.2304], ["C", "2a", 0, 0, 0], ["N", "4i", 0.1163, 0, 0.9473], ["Cl", "4i", 0.3705, 0, 0.6496]]}}, "notes_on_the_results": {"notes": ["Through its 3 N and 4 Cl, Eu shares edges with 7 Eu, and corners with 4 Eu. That count leaves out C.", "The formation energy is relative to distorted bcc Eu (antiferromagnetic in r²SCAN), graphite, N₂ molecules and Cl₂ molecules.", "The relaxed crystal is itself among the listed phases, one from the Materials Project, and the Materials Project or the COD lists a sample in its space group.", "The band gap is direct, at the zone-boundary point k = (1, 0, 0). Both edges of the gap belong to the majority spin. r²SCAN puts europium's filled 4f states too high, so the real gap may be much wider than r²SCAN's. Here k is in the reciprocal axes of the conventional cell."]}, "run_times": {"relaxation_and_ground_state": ["r²SCAN single point, 18 runs (spin-polarised): from 9 s (7 atoms, 72 k-points, light settings) to 24 s (7 atoms, 288 k-points) on 4 vCPUs (AMD EPYC), summing to 3.6 min.", "r²SCAN single point, 3 runs (spin-polarised): from 11 s (7 atoms, 320 k-points) to 13 s (28 atoms, 24 k-points, light settings) on 16 vCPUs (AMD EPYC), summing to 36 s.", "r²SCAN relaxation (7 atoms, 72 k-points, spin-polarised, 5 steps): 7 s on 16 vCPUs (AMD EPYC).", "r²SCAN single point with band energies, 3 runs (7 atoms, 320 k-points, spin-polarised): from 10 s (bands at 20 k-points) to 15 s (bands at 141 k-points) on 16 vCPUs, summing to 35 s.", "Together these used 35 vCPU-minutes."]}}